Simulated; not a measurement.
{"formula": "Cu6TaNbS8", "space_group": "P-4m2", "property": "Bader charges", "method": {"name": "r²SCAN, with Bader's analysis of the density", "program": "our DFT code", "known_error": "In our tests on over 100 crystals, our DFT code's and VASP's mean charges of an element differed by 0.01 e in the median, and by about 0.3 e at most, in perchlorates, where our DFT code's match a calculation with all the electrons."}, "notes": ["A Bader charge is not an oxidation state: in a salt it's usually smaller, and in an alloy it also counts how the atoms share the space.", "Our own script averages the atoms' charges, and gives any maximum of the density on a bond between two like atoms of a non-metal or metalloid to those atoms.", "The values leave out spin–orbit coupling.", "The remaining notes are on the crystal's structure and ground state.", "r²SCAN puts Cu's and Ag's filled d levels too high, so such a compound's gap is typically 0.6 to 1.1 eV too narrow, and can close."], "structure": {"cell": {"a": 7.763, "c": 5.489}, "sites": [["Cu", "1a", 0, 0, 0], ["Cu", "1b", 0.5, 0.5, 0], ["Cu", "4i", 0.2495, 0.2495, 0.5], ["Ta", "1c", 0.5, 0.5, 0.5], ["Nb", "1d", 0, 0, 0.5], ["S", "4j", 0.243, 0, 0.2569], ["S", "4k", 0.2574, 0.5, 0.2575]], "relaxed_in": "r²SCAN", "starting_structure": "a calculated one from the Materials Project"}, "values": {"mean_charges_e": {"Cu": 0.48, "Ta": 1.86, "Nb": 1.72, "S": -0.81}, "mean_basin_volumes_Å3": {"Cu": 14.2, "Ta": 12.9, "Nb": 12.7, "S": 27.5}}, "ground_state": {"method": "r²SCAN", "program": "our DFT code", "energy_above_hull_meV_per_atom": 0, "magnetic_order": "none"}, "run_times": {"this_property": ["Our DFT code, r²SCAN single point with Bader charges (16 atoms, 175 k-points): 53 s on 4 vCPUs (AMD EPYC)."]}}